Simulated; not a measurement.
{"formula": "Ca2Cu3O5", "space_group": "Cmmm", "property": "orbital make-up of the electronic states", "method": {"name": "r²SCAN, with Löwdin's projections of the states", "program": "our DFT code", "known_error": "In our tests on 61 crystals, our DFT code and VASP agreed within 0.05 eV on a centre and 1 point on a share nine times in ten, but another choice of orbitals often changes a share by 10 to 60% of itself, and typically moves a centre by 0.1 eV, or by 0.3 for an early metal's d and 0.7 for a metal's p."}, "notes": ["Our DFT code projects the states on free atoms' orbitals, made orthogonal by Löwdin's method, and our own script averages over energy, so counts and shares are approximate.", "A shell's centre is the mean energy of the middle 80% of its filled states, over all its element's atoms, and its marks are the means around their 10% and 90% points. Its count includes its share of the bonds, so a formally empty shell has one too.", "What a shell has below the lowest energy that is counted, as in the 2s bands of N, O and F, is left out, so its count can be short.", "Energies are from the valence-band top, and states are counted down to −12 eV. A shell may have gaps between its marks, so its centre is a mean and needn't be a level. Weight in a distant band can pull a mark far out, and the centre too.", "The shares of the highest filled and the lowest empty state are means over any states that are degenerate with them. Those within 0.3 eV can differ, since a flatter band nearby can outweigh that state.", "The rest of the states lies in shells that aren't named, such as most elements' outer s, or in no orbital, as between the atoms. Most metals' empty p shells aren't projected on, so their neighbours' counts and shares take in part of that weight.", "The empty d shell of Ca is projected on for the shares, and not for the counts.", "The d shell of Ca is wide enough to take in part of the neighbours' states, so its weight in the filled states can be too high.", "The remaining notes are on the crystal's structure and ground state.", "r²SCAN can choose the wrong magnetic order, or give one to a crystal that really has none."], "caution": "The crystal's structure or ground state is in some doubt; see the notes after the results.", "structure": {"cell": {"a": 3.857, "b": 19.075, "c": 3.193}, "sites": [["Ca", "4i", 0, 0.1005, 0], ["Cu", "2c", 0.5, 0, 0.5], ["Cu", "4j", 0, 0.3004, 0.5], ["O", "2d", 0, 0, 0.5], ["O", "4j", 0, 0.2, 0.5], ["O", "4j", 0, 0.3999, 0.5]], "relaxed_in": "r²SCAN", "starting_structure": "a calculated one, made by putting other elements into a structure from the Materials Project or the Crystallography Open Database and relaxing it with the learned potential PET-OMat"}, "values": {"filled_shells": {"Cu 3d": {"electrons_per_atom": 9.2, "centre_eV": -2.85, "lower_mark_eV": -5.2, "upper_mark_eV": -1.2}, "O 2p": {"electrons_per_atom": 5.2, "centre_eV": -3.42, "lower_mark_eV": -6.0, "upper_mark_eV": -1.1}}, "shares_within_0.3_eV_of_the_valence_band_top_percent": {"O 2p": 57, "Cu 3d": 38, "Ca 3d": 1, "the rest": 5}, "shares_within_0.3_eV_of_the_conduction_band_bottom_percent": {"Cu 3d": 60, "O 2p": 27, "Ca 3d": 1, "the rest": 13}, "shares_of_the_highest_filled_state_percent": {"O 2p": 61, "Cu 3d": 36, "Ca 3d": 1, "the rest": 3}, "shares_of_the_lowest_empty_state_percent": {"Cu 3d": 60, "O 2p": 25, "Ca 3d": 1, "the rest": 15}}, "ground_state": {"method": "r²SCAN", "program": "our DFT code", "energy_above_hull_meV_per_atom": 28, "magnetic_order": "antiferromagnetic"}, "notes_on_the_results": {"notes": ["The remaining notes are on the crystal's structure and ground state.", "Learned potentials relaxed some other structures of this formula and put them higher, and DFT didn't calculate them, so one may still be lower.", "Without a U, the gap in r²SCAN of a compound with moments on an open d shell can be several times too narrow."]}, "run_times": {"this_property": ["Our DFT code, r²SCAN single point with density of states, 2 runs (20 atoms, 108 k-points, 864-point k-mesh for the density of states, spin-polarised): 38 to 69 s each on 16 vCPUs.", "Of these, the runs added for the analysis of the shells used 10 vCPU-minutes.", "Of these, the runs added for the analysis of the band edges used 18 vCPU-minutes."]}}